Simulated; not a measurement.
{"formula": "BaNi3", "space_group": "P6_3/mmc", "property": "magnetic ground state among collinear orders", "method": {"name": "r²SCAN", "program": "dft", "known_error": "On metals of V to Ni other than oxides and halides in our tests, it told rightly whether a magnet has a net moment or is an antiferromagnet in 82 of 96, made strong magnets' net moments 14% too large on average, and gave moments to 13 of 22 that have no magnetic order. Its competing phases and elements may have used any of our builds. Put on one zero, their energies agreed within 0.13 meV per atom in nine of ten, but about one magnetic run in fifty ended in another state."}, "values": {"magnetic_order": "none", "kind_of_order_is_decided_in_this_method": true, "net_moment_μB_per_formula_unit": 0.0}, "structure": {"cell": {"a": 4.085, "c": 10.624}, "sites": [["Ba", "2c", "1/3", "2/3", 0.25], ["Ni", "2a", 0, 0, 0], ["Ni", "4f", "1/3", "2/3", 0.5191]], "relaxed_in": "r²SCAN", "starting_structure": "a calculated one from the Alexandria database"}, "ground_state": {"method": "r²SCAN", "program": "dft", "energy_above_hull_meV_per_atom": 32}, "notes_on_the_results": {"notes": ["No lower state came from starting with parallel or opposed spins. The first, coarse run had moments, which died in the relaxation."]}}